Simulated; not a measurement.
{"film": "amorphous In–Zn oxide (In:Zn = 1:3)", "defect": "one H in an oxygen vacancy", "method": "Plane-wave PAW DFT in VASP 6.6.1, with the potentials In_d, Ga_d_GW, Zn, O and H, at 450 eV, in a periodic amorphous cell of about 72 metal atoms, made self-consistent at the one k-point (¼, ¼, ¼). Each run begins with a rough one in PBEsol, which in a charged cell gives a BRMIX warning, as it starts from neutral atoms. Every run is a single point at a structure that r²SCAN relaxed in our DFT code, in a cell that a learned potential had quenched. A defect's structure is a minimum from a search about one site. It needn't be the lowest there, nor its charge the stable one. The cell has one defect for about 100 O, and a uniform background cancels any charge. Its O are matched to the perfect film's by the least movement, which also names any vacant site, and a distance from the defect is from the nearest of that site and its H. r²SCAN and LAK are meta-GGAs, and HSE06 is a screened hybrid. A shift is a core electron's binding energy, as XPS sees it, less its element's mean in the perfect cell. An initial-state shift has no hole, and is that of the depth of r²SCAN's 1s level, for the metals too. A shift with the hole comes from the cost in total energy of taking an electron from one atom's O 1s, In 3d, Ga 2p or Zn 2p shell and out of the cell, while the valence electrons relax, without spin, and the atoms and the other core electrons are held. That cost less the 1s level's depth is set against its mean over eight O, or two atoms of that metal, drawn at random from the perfect cell, and the difference is added to the initial-state shift. A defect's cell is aligned with the perfect one on the levels of the half of the atoms that lie furthest from the defect. The atoms described are any hydroxyl's O, the nearest metal to any H on metal and, where electrons are trapped, the nearby metal or pair of metals whose spheres gain most s electrons in r²SCAN. Beside an H, those must also match the metals that hold the electrons in our DFT code. If that leaves no O or no metal, the most changed one is added, which is that within 4 Å whose 1s level the defect moves most, up or down. In, Ga and Zn count as bonded to O within 2.65, 2.35 and 2.5 Å, and to H within 2.45, 2.2 and 2.25, and H to O within 1.3.", "film's_making": "The film is modelled by 7 cubic, periodic and stoichiometric cells of 153 atoms, with no surface and no hydrogen of their own. A learned potential cooled each from a melt, at 30 K/ps from 1,900 to 700 K, at no pressure. Most compositions were cooled more slowly, but those like this one then tend to crystallise. 3 more of this film's cells were dropped for beginning to crystallise. r²SCAN relaxed the cells to zero pressure, though a cube keeps a shear stress of about 1 GPa, and aged them: it put a vacancy (neutral, and +2) or a proton at each O, or a hydride beside each metal atom, relaxed, undid that and relaxed again, and kept any form that was over 0.04 eV lower with no O–O or metal–metal bond. A wider search can still find lower ones. A sputtered or ALD film isn't made so, and its structure may differ.", "known_errors": "An initial-state shift can have the wrong sign beside a defect: in our first 450 or so defects, r²SCAN's hole added 0.4 to 1.0 eV at a hydroxyl, and took 0.3 to 1.0 eV from a metal with trapped electrons, 0.2 ± 0.1 from a hydride's metal and 0.1 ± 0.2 from an O beside a vacancy. Beside a charged defect that was alone, with no free carriers, the shifts would be roughly 0.2 eV higher for each positive charge and lower for each negative one, which can be 100% of them, and that isn't added. The few drawn atoms leave the zero of the shifts with a hole unsure by about 0.04 eV, or 8% of a shift of 0.5 eV. In five defects' cells, a cutoff of 600 eV or four k-points moved r²SCAN's shifts by at most 0.01 eV, or 2% of their mean size. Between gases, such shifts were within about 5% of those of PySCF with all electrons, though each metal had only two or three gases. No larger cell was tried, and no second code has repeated a film.", "lab_check": "Against hydroxyls' measured O 1s shifts in eight crystalline hydroxides and oxyhydroxides, r²SCAN's were 14% (0.16 eV) off on average, mostly too small, which passes our bar of 25%. LAK's and HSE06's were 12% off. In amorphous InGaZnO₄, ZnGa₂O₄ and ZnAl₂O₄, seven separations of O 1s from a metal's line, less the same in that metal's own oxide, were 92% (0.23 eV) off in r²SCAN, which misses that bar, though the sources themselves scatter by 0.1 to 0.3 eV. The shifts of metal–metal bonds in GaSe and InSe had the right sign and were 33% too small, but are too few for a test. No shift at a vacancy or a hydride was checked.", "series": "XPS shifts: single H atoms in oxygen vacancies in amorphous In–Zn oxide (In:Zn = 1:3)", "cell": {"name": "cell 2, site 130", "atoms_with_no_defect": "In18 Zn54 O81", "side_Å": 12.27, "film's_density_g/cm³": 6.03}, "charge": "+1", "hydrogen_is": "H on metal", "metals_about_the_vacant_site_in_the_perfect_film": "InZn3", "atoms_within_4_Å_of_the_defect_or_described_below,_by_their_numbers_in_this_cell,_xyz_in_Å": "the vacant site: 0.14 -0.54 0.33; H 152: 0.00 0.00 0.00; Zn 40: -1.67 -0.23 -0.58; In 13: 1.87 0.00 -0.33; Zn 26: 0.09 -0.25 2.28; Zn 19: 0.82 -2.75 0.00; O 131: -0.09 -2.46 1.76; O 116: 2.13 -0.40 1.93; O 88: -0.26 1.95 1.92; O 112: -1.19 0.03 -2.48; O 80: -2.03 -0.12 2.02; O 117: -2.08 -2.20 -0.50; O 106: 2.66 -1.95 -0.25; O 102: 0.73 -2.31 -2.00; O 127: 0.62 2.57 -1.66; In 14: -0.25 3.12 0.19; O 101: 2.12 0.18 -2.44; Zn 41: -1.14 -2.38 -2.28; Zn 69: -1.96 -3.17 1.31; O 97: -3.39 0.71 -0.72; O 118: 3.20 1.56 0.10; In 3: 0.37 1.18 -3.36; Zn 71: 3.18 -2.17 1.62; Zn 65: -2.06 1.90 2.68", "about_this_form": ["The film doesn't go back once this defect is undone, so its changes include a lasting rearrangement."], "atoms": [{"line": "O 1s of atom 80", "is": "the most changed O within 4 Å", "neighbours_(and_how_many_O_each_metal_has)": "In at 2.04 Å (4 O), Zn at 2.13 Å (5 O), Zn at 2.14 Å (5 O), Zn at 2.15 Å (4 O)", "from_the_defect_Å": 2.78, "in_the_perfect_film": "In at 2.04 Å (5 O), Zn at 2.04 Å (4 O), Zn at 2.05 Å (5 O), Zn at 2.43 Å (5 O), Zn at 2.45 Å (5 O)", "moved_from_there_Å": 0.23, "initial-state_shift_in_r²SCAN_eV": 0.33, "of_which_the_change_from_the_perfect_film_eV": 0.37, "shift_with_the_hole_eV": {"r²SCAN": 0.14, "LAK": 0.14, "HSE06": 0.18}}, {"line": "Zn 2p of atom 40", "is": "the nearest metal to an H on metal", "neighbours": "O at 1.96, 1.99 and 2.01 Å; H at 1.78 Å; nearest metal Zn at 2.80 Å", "from_the_defect_Å": 1.78, "in_the_perfect_film": "O at 1.95, 2.00, 2.04, 2.10 and 2.45 Å; nearest metal Zn at 2.85 Å", "moved_from_there_Å": 0.14, "initial-state_shift_in_r²SCAN_eV": 0.56, "of_which_the_change_from_the_perfect_film_eV": 0.56, "shift_with_the_hole_eV": {"r²SCAN": 0.41, "LAK": 0.42, "HSE06": 0.42}}], "other_atoms_within_4_Å": {"columns": "the atom (and its neighbours), its distance from the defect in Å, its initial-state shift in r²SCAN, and the change in that from the perfect film, in eV", "rows": ["In 13 (4 O and 1 H, was 5 O) 1.90 0.47 0.50", "Zn 26 (5 O) 1.97 0.36 0.35", "Zn 19 (4 O) 2.34 0.26 0.01", "O 131 (InZn3, was In2Zn2) 2.40 0.39 0.16", "O 116 (InZn3) 2.56 0.07 0.18", "O 88 (InZn3) 2.74 -0.01 0.01", "O 112 (InZn3) 2.75 -0.16 -0.11", "O 117 (Zn4) 2.89 0.29 0.30", "O 106 (InZn3) 2.95 0.15 0.03", "O 102 (Zn4, was InZn3) 2.98 -0.49 -0.08", "O 127 (In2Zn2) 3.12 -0.12 -0.09", "In 14 (5 O) 3.14 0.03 -0.10", "O 101 (In2Zn2) 3.24 0.10 0.04", "Zn 41 (5 O) 3.44 -0.06 0.03", "Zn 69 (4 O) 3.50 0.18 -0.14", "O 97 (Zn4) 3.54 0.03 0.04", "O 118 (InZn3) 3.56 -0.02 0.18", "In 3 (6 O) 3.58 0.15 -0.03", "Zn 71 (4 O) 3.69 0.22 -0.32", "Zn 65 (5 O) 3.88 0.04 0.20"]}, "initial-state_shifts_in_r²SCAN_of_the_cell's_80_O": {"mean_change_from_the_perfect_film_of_the_12_within_4_Å_eV": 0.09, "greatest_eV": {"here": 0.68, "at_the_same_sites_in_the_perfect_film": 0.61}, "number_over_+0.8_eV": {"here": 0, "at_the_same_sites_in_the_perfect_film": 0}}, "rough_addition_to_the_shifts_beside_the_defect_if_it_were_alone,_with_no_background_or_free_carriers,_as_a_point_charge_in_the_film's_calculated_static_permittivity_eV": 0.2, "mean_seconds_for_one_hole_on_16_vCPUs,_with_the_last_two_starting_from_r²SCAN's_orbitals": {"the start in PBEsol": 171, "r²SCAN": 282, "LAK": 410, "HSE06": 1906}, "run_times": ["r²SCAN ground state, with core levels and field gradients, in VASP, 2 runs (153 atoms): 330 to 438 s each on 16 vCPUs (AMD EPYC, Intel Xeon).", "single points with a core hole in r²SCAN, then LAK, then HSE06, in VASP, 2 runs (153 atoms): 2,604 to 2,937 s each on 16 vCPUs (Intel Xeon).", "LAK ground state, with core levels and field gradients, in VASP (153 atoms): 398 s on 16 vCPUs (AMD EPYC).", "HSE06 ground state, with core levels and field gradients, in VASP (153 atoms): 2,693 s on 16 vCPUs (AMD EPYC)."]}